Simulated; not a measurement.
{"molecule": "Ga(NMe2)2", "what": "The cross section and rate for the ionisation of bis(dimethylamido)gallium by electrons, with its polarisability, in the gas", "formula": "C4H12GaN2", "ligands": {"NMe2": "dimethylamido"}, "about": "Each species is calculated as one molecule in vacuum, in its lowest form found. Molecules are chosen to fill series, and some have never been made.", "series": ["The ions of M(NMe2)2, in the gas", "The ions of Ga(NMe2)X, in the gas", "The ions of GaX2, in the gas", "The ions of GaH₂₋ₙ(NMe2)ₙ, in the gas", "The ions of GaMe₂₋ₙ(NMe2)ₙ, in the gas", "The ions of GaCl₂₋ₙ(NMe2)ₙ, in the gas", "The ions of Ga(NMe2)ₙ, in the gas"], "method": {"structure": "The lowest form found of the neutral, a doublet, from starts that the learned potential OrbMol-v2 proposed. It was relaxed in ωB97X-D3(BJ), in PySCF.", "cross_section": "The binary-encounter-Bethe (BEB) model of Kim and Rudd (Phys. Rev. A 50, 3954), a formula with no fitted constant, on the binding and kinetic energies of Hartree–Fock orbitals from PySCF 2.15.1. Those are in def2-TZVP. The level with the largest share (97%) of the orbital that ωB97X-D3(BJ)'s ion lacks is moved to ωB97M-V's vertical ionisation energy, as is any that lies above that, and the others keep Hartree–Fock's energies, which are often too deep. The rates depend strongly on those levels, so they're rougher than the peak. It's the total over all the ions that a collision gives, but leaves out excitation followed by autoionisation. Orbitals of like energies are listed together. Atoms beyond Ne have that basis uncontracted, and SBKJC core potentials, after Huo and Kim (Chem. Phys. Lett. 319, 576). Ionisation from those cores is left out.", "on_G₀W₀'s_levels": "The same sum, on ωB97X-D3(BJ)'s orbitals in that basis, with their binding energies from PySCF's G₀W₀ (density-fitted, by analytic continuation), and with no level moved. Each estimates a band of the photoelectron spectrum, without spin–orbit coupling, though beyond about 20 eV a real band often breaks up into satellites. Levels that DFT puts deeper than 40 eV only keep DFT's energies, and are marked so. A level's make-up is Löwdin's, in the free atoms' orbitals. Each spin has levels of its own, which only roughly stand for the ion's multiplets.", "dipole_and_polarisability": "ωB97M-V without its VV10 term, in PySCF, with all electrons in x2c-TZVPPall and diffuse functions. The polarisability is the electronic part alone, from the dipole in small static fields."}, "checks_against_measurements": ["On 13 measured peak cross sections of main-group molecules (etchants, CO2 and halides of Si, Ga, Ge and Sn), BEB on Hartree–Fock's levels is off by a mean of 1.54 Å² (20.6%), and it misses the limits that were set beforehand (20% in values, 50% in their differences, and 85% of those with the right sign). Its mean signed error is -9.8%, and its largest is 3.71 Å². Its differences between related molecules are 38% off, and 10 of the 11 that are clearly not zero have the right sign. On those 13, BEB on G₀W₀'s levels is off by 22.7%, and misses the limits too. On 7 more (alcohols, oxides of nitrogen and C2H2), which are too few to judge, the two are off by 12.5% and 20.6%, or 16.1% and 19.5% with a rough value for SiMe4.", "The rates, and the cross sections away from the peak, aren't checked.", "On 240 measured photoelectron bands up to 20 eV, of 50 small closed-shell molecules with no metal (matched in order), G₀W₀ is off by a mean of 0.24 eV (1.6%) and at most 1.0 eV, which passes the limit of 3% that was set beforehand. On 58 measured first bands of closed shells, many with heavy atoms, G₀W₀ is off by a mean of 0.15 eV (1.3%) and at most 0.5 eV, which passes the limit of 3% that was set beforehand. Radicals' aren't checked.", "On 16 measured polarisabilities (of hydrides, halides, three metallocenes and OsO4), ωB97M-V is off by a mean of 0.31 Å³ (3.6%), which passes the limit of 6% that was set beforehand, as do its trends. It had no case like this one, so this counts as unchecked."], "doubts": ["Some of these results are doubtful; see the notes after them."], "vertical_ionisation_energy_eV": {"ωB97M-V": 7.29, "PBE0-D3(BJ)": 7.04, "r²SCAN-D4": 6.9, "B2GP-PLYP-D3(BJ)": 7.21, "CCSD(T)": 7.05}, "Hartree–Fock_orbitals_[binding_eV,kinetic_eV,electrons]": [[8.2, 35.2, 1, "moved to the ionisation energy"], [8.9, 43.1, 1], [9.4, 37.8, 2], [9.6, 38.9, 1], [11.8, 46.1, 1], [12.3, 45.1, 1], [13.5, 33.8, 3], [13.8, 33.0, 3], [14.4, 27.3, 4], [15.9, 35.2, 3], [16.1, 34.2, 1], [16.5, 27.4, 5], [16.8, 29.6, 1], [17.7, 29.3, 2], [22.2, 42.5, 3], [22.6, 40.9, 1], [25.5, 37.5, 4], [30.9, 216.8, 2], [31.1, 251.7, 2], [31.5, 349.1, 6], [32.3, 184.6, 1], [32.5, 154.9, 3], [122.7, 166.7, 6], [178.6, 88.6, 2], [305.9, 436.0, 8], [422.5, 601.9, 4]], "BEB_cross_section_Å²": {"8 eV": 0.0932, "10 eV": 0.56, "12 eV": 1.37, "15 eV": 2.9, "20 eV": 6.7, "30 eV": 12.4, "50 eV": 17.3, "70 eV": 18.4, "100 eV": 18.1, "200 eV": 14.6, "500 eV": 8.77, "1000 eV": 5.41}, "its_peak": {"eV": 76, "Å²": 18.5}, "BEB_rate_coefficient_for_Maxwellian_electrons_m³_per_s": {"kT = 2 eV": {"value": 7.6e-16, "with_the_methods'_highest_and_lowest_ionisation_energies": [7.6e-16, 8.7e-16]}, "kT = 3 eV": {"value": 4.7e-15, "with_the_methods'_highest_and_lowest_ionisation_energies": [4.7e-15, 5.1e-15]}, "kT = 5 eV": {"value": 2.6e-14, "with_the_methods'_highest_and_lowest_ionisation_energies": [2.6e-14, 2.7e-14]}, "kT = 10 eV": {"value": 1.3e-13, "with_the_methods'_highest_and_lowest_ionisation_energies": [1.3e-13, 1.3e-13]}}, "on_G₀W₀'s_levels": {"G₀W₀_levels_[binding_eV,kinetic_eV,electrons,make-up]": [[7.4, 39.4, 1, "37% N 2p, 23% Ga 4s"], [8.0, 44.3, 1, "70% N 2p"], [8.4, 39.3, 2, "57% N 2p"], [8.7, 39.8, 1, "63% N 2p"], [11.0, 49.7, 1, "48% N 2p, 20% C 2p"], [11.3, 49.2, 1, "45% N 2p, 22% C 2p"], [12.9, 33.9, 5, "49% C 2p, 32% H 1s"], [13.1, 31.9, 1, "38% C 2p, 27% H 1s"], [13.7, 28.0, 4, "59% C 2p, 38% H 1s"], [14.8, 36.8, 4, "48% C 2p, 28% N 2p"], [15.3, 28.2, 5, "51% C 2p, 25% H 1s"], [15.5, 31.0, 1, "47% C 2p, 23% N 2p"], [16.4, 30.7, 2, "36% C 2p, 30% N 2p"], [19.8, 48.2, 3, "31% H 1s, 22% C 2s"], [20.1, 46.1, 1, "28% H 1s, 22% C 2s"], [22.6, 40.1, 2, "48% C 2s, 32% H 1s"], [22.7, 44.6, 2, "47% C 2s, 31% H 1s"], [25.4, 342.5, 10, "96% Ga 3d"], [27.3, 58.3, 4, "43% N 2s, 24% C 2s"], [104.6, 165.6, 6, "100% Ga 3p", "DFT's"], [155.5, 87.9, 2, "99% Ga 3s", "DFT's"], [279.9, 435.5, 8, "99% C 1s", "DFT's"], [391.6, 601.4, 4, "100% N 1s", "DFT's"]], "BEB_cross_section_Å²": {"8 eV": 0.0739, "10 eV": 0.882, "12 eV": 1.85, "15 eV": 3.81, "20 eV": 8.31, "30 eV": 14.7, "50 eV": 19.9, "70 eV": 21.0, "100 eV": 20.4, "200 eV": 16.3, "500 eV": 9.79, "1000 eV": 6.03}, "its_peak": {"eV": 73, "Å²": 21.0}, "BEB_rate_coefficient_for_Maxwellian_electrons_m³_per_s": {"kT = 2 eV": 1e-15, "kT = 3 eV": 6.2e-15, "kT = 5 eV": 3.3e-14, "kT = 10 eV": 1.5e-13}, "agreement": "Its first level, at 7.39 eV, is 1% above ωB97M-V's vertical ionisation energy. Its peak is 14% above that on Hartree–Fock's levels, and its rate at kT = 3 eV is 31% above theirs."}, "in_ωB97M-V": {"dipole_moment_D": 0.19, "mean_polarisability_Å³": 16.3}, "atoms_in_ωB97X-D3(BJ)_Å": "Ga 0.000 0.000 0.000; C 0.334 0.397 -2.858; N 0.898 0.527 -1.531; C 2.330 0.758 -1.544; H -0.746 0.190 -2.804; H 0.805 -0.421 -3.439; H 0.466 1.330 -3.441; H 2.575 1.733 -2.011; H 2.871 -0.024 -2.113; H 2.734 0.765 -0.520; C 1.300 1.958 1.694; N 0.684 0.647 1.594; C 0.343 0.083 2.884; H 0.669 2.668 2.264; H 1.467 2.388 0.695; H 2.279 1.902 2.208; H 1.248 -0.072 3.503; H -0.341 0.736 3.462; H -0.149 -0.894 2.763", "notes_on_the_results": {"doubts": ["In the reference determinant of B2GP-PLYP-D3(BJ), Ga(NMe2)2⁺ at the neutral's structure is a mixture of spins (⟨S²⟩ is 0.78, against 0.00 for a pure singlet), which makes B2GP-PLYP-D3(BJ) less sure."]}, "run_times": ["ωB97X-D3(BJ) relaxations of a neutral species, with its vibrations, and its single points in four functionals and with spin–orbit coupling, and its ions at that structure, its Hartree–Fock orbitals and its dipole in small fields, in PySCF (19 atoms): 1,327 s on 8 vCPUs (AMD EPYC).", "ωB97X-D3(BJ) single points of a neutral and its cation, with the neutral's Hartree–Fock orbitals and G0W0 levels, in PySCF (19 atoms): 308 s on 8 vCPUs (AMD EPYC)."]}